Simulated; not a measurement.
{"formula": "Na4CeHo3S8", "space_group": "R-3m", "property": "refractive index and optical absorption", "method": {"name": "r²SCAN by independent particles, moved to HSE06's gap, without excitons, local fields, phonons or spin–orbit coupling", "program": "our DFT code", "known_error": "We have no test on magnets or with 4f electrons held in the core, and in our tests on 54 other crystals with direct gaps over 1.2 eV, it missed the refractive index measured below the gap by 3% on average."}, "notes": ["Spin–orbit coupling, which is left out, splits a partly filled f shell, and may change the gap and this spectrum markedly.", "The onsets share the error of HSE06's gap. We have no test on such magnets, and in our tests on 44 magnetic insulators of 3d metals HSE06 missed the measured gap by 0.7 eV on average.", "The remaining notes are on the crystal's structure and ground state.", "Ho is calculated as trivalent, with its 4f electrons held in the core, so their moment and levels are left out. Its PAW file is pslibrary's, regenerated with an added f projector that was set by agreement with VASP.", "r²SCAN leaves the 4f electron of trivalent Ce at the Fermi level, which can make an insulator a metal. A partly filled 4f shell has several states in r²SCAN, and a calculation can end in one that is up to 0.1 eV per atom above the lowest.", "Beside the open 4f shell of trivalent Ce, Eu or Yb, the gap in r²SCAN usually opens at the 4f levels, and was 4 to 8 times too narrow in our tests on five oxides.", "r²SCAN can choose the wrong magnetic order, or give one to a crystal that really has none."], "caution": "Some of these results are doubtful; see the notes after them.", "values": {"refractive_index_at_long_wavelengths": 2.06, "electronic_permittivity": 4.24, "refractive_index_at_589_nm": 2.11, "refractive_index_at_589_nm_by_polarisation": {"across c": 2.15, "along c": 2.04}, "birefringence_at_long_wavelengths": 0.098, "birefringence_at_589_nm": 0.112, "abbe_number": 25, "onset_of_direct_absorption_at_1_per_μm_eV": 3.07, "onset_above_band_gap_eV": 0.3, "onset_of_direct_absorption_at_10_per_μm_eV": 5.52, "direct_absorption_at_589_nm_per_μm": 0, "efficiency_of_an_ideal_solar_cell_0.5_μm_thick_by_direct_absorption_percent": 3.3}, "structure": {"cell": {"a": 8.009, "c": 19.848}, "sites": [["Na", "3a", 0, 0, 0], ["Na", "9e", 0.5, 0, 0], ["Ce", "3b", 0, 0, 0.5], ["Ho", "9d", 0.5, 0, 0.5], ["S", "6c", 0, 0, 0.242], ["S", "18h", 0.1616, 0.8384, 0.0901]], "relaxed_in": "r²SCAN", "starting_structure": "a calculated one from the Alexandria database"}, "ground_state": {"method": "r²SCAN", "program": "our DFT code", "energy_above_hull_meV_per_atom": 8, "magnetic_order_without_the_4f_moments_of_Ho": "ferromagnetic", "kind_of_order_is_decided_in_this_method": false}, "notes_on_the_results": {"notes": ["Every transition is moved up by 2.08 eV, which makes the least direct gap 2.77 eV, as in HSE06. That is also its band gap. The calculated cell is nearly 4 copies of a smaller one, whose bands it folds together, so the least direct gap here may be an indirect gap of that smaller cell.", "The transition across r²SCAN's least direct gap, at Γ in this cell's folded zone, is weak: its Kane energy 2|p|²/m is 0.04 eV, as a mean over polarisations (0.06 across c and 0.00 along c). That is summed over the 2 transitions within about 0.03 eV of the lowest. The first transition at that point whose mean Kane energy is 1 eV or more lies 2.67 eV higher.", "Some polarisation reaches 1 per μm at 3.04 eV, but from 4.29 to 5.35 eV none does, and only at 5.38 eV do they all. By axis, it is first reached at 3.04 eV across c and 5.38 eV along c. In between, the strongest absorption falls back to 0.18 per μm, at 4.76 eV.", "Up to 10 eV, the mean ε₂, smoothed by 0.1 eV, has peaks of 7.2 at 6.2 eV and 9.2 at 8.9 eV.", "Sunlight (AM1.5G) offers 3.3 mA/cm² above the band gap of 2.77 eV, of which a film 500 nm thick on a mirror, with no reflection at its front, absorbs 1.5. With only the radiative loss of a perfect absorber with that gap, a film's efficiency would be 3.3%. That is as uncertain as the absorption near the edge.", "The shift exceeds the gap that it corrects, so the strength of the absorption near the edge is uncertain. Where that absorption is strong, the index is uncertain too, even at long wavelengths. In a magnet one shift for all transitions is crude, and those within an ion's own shell, which colour many such crystals, are missing. The 4f electrons of Ho are held in the core, so every transition from or to them is missing, and the real crystal can absorb light below these onsets. r²SCAN misplaces the f levels of Ce, so the transitions from or to them are unreliable.", "A weaker band lies below the main absorption, and the onset at 1 per μm may be either's.", "The remaining notes are on the crystal's structure and ground state.", "The magnetic order is undecided, since the lowest states are too close to rank with confidence. The spins lie 8.0 Å or more apart and hardly couple, so they would be paramagnetic at all but the lowest temperatures."]}, "run_times": {"this_property": ["Our DFT code, HSE06 single point with band energies (16 atoms, 3×3×3 k-mesh, bands at 4 k-points, spin-polarised): 2.2 min on 16 vCPUs (AMD EPYC).", "Our DFT code, r²SCAN single point with independent-particle optics, 2 runs (16 atoms, 128 k-points, spin-polarised): 18 s (1 k-point for the optics, 51 empty bands) and 2.6 min (96 empty bands, k·p interpolation between the k-points) on 16 vCPUs (AMD EPYC).", "Together these used 82 vCPU-minutes."]}}